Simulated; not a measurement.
{"formula": "Sr3Pd2As4", "space_group": "C2/m", "property": "electric field gradients and quadrupole couplings", "method": {"name": "r²SCAN", "program": "dft", "known_error": "In our tests on 74 crystals, 83 quadrupole couplings of various elements lay typically 10% from the measured ones, and within 25% four times in five, though small ones can be far off."}, "notes": ["The gradients are for atoms at rest. Vzz is the tensor's principal value of largest size. A coupling is the size of eQVzz/h, for the isotope's tabulated quadrupole moment Q (Stone, IAEA, INDC(NDS)-0833, 2021). A site's number counts its element's sites in the structure's order."], "caution": "Some of these results are doubtful; see the notes after them.", "structure": {"cell": {"a": 11.474, "b": 4.443, "c": 8.546, "beta": 98.69}, "sites": [["Sr", "2a", 0, 0, 0], ["Sr", "4i", 0.3368, 0, 0.3346], ["Pd", "4i", 0.3896, 0, 0.7185], ["As", "4i", 0.0572, 0, 0.3846], ["As", "4i", 0.2792, 0, 0.941]], "relaxed_in": "r²SCAN", "starting_structure": "a calculated one from the Alexandria database"}, "values": {"sites": {"Sr1": {"Vzz_1e21_V_per_m2": -1.88, "asymmetry": 0.42, "isotope": "87Sr", "quadrupole_coupling_size_MHz": 13.8, "highest_NQR_line_MHz": 2.27}, "Sr2": {"Vzz_1e21_V_per_m2": -1.83, "asymmetry": 0.87, "isotope": "87Sr", "quadrupole_coupling_size_MHz": 13.5, "highest_NQR_line_MHz": 2.11}, "Pd": {"Vzz_1e21_V_per_m2": null}, "As1": {"Vzz_1e21_V_per_m2": 20.4, "asymmetry": 0.42, "Vzz_axis": "towards a neighbouring As", "isotope": "75As", "quadrupole_coupling_size_MHz": 153, "highest_NQR_line_MHz": 78.9}, "As2": {"Vzz_1e21_V_per_m2": 25.5, "asymmetry": 0.47, "Vzz_axis": "along b", "isotope": "75As", "quadrupole_coupling_size_MHz": 192, "highest_NQR_line_MHz": 99.3}}}, "ground_state": {"method": "r²SCAN", "program": "dft", "energy_above_hull_meV_per_atom": 7, "magnetic_order": "none"}, "notes_on_the_results": {"notes": ["In 10²¹ V/m², Vzz comes out as +9.48 (asymmetry 0.15) at Pd. That isn't given as a value, since it's what is left of large parts that cancel, on which our codes have disagreed.", "By Löwdin's projections, As1's p orbital along the axis of Vzz holds 1.00 electrons, and the two across it 1.36 each on average; As2's p orbital along the axis of Vzz holds 0.93 electrons, and the two across it 1.33 each on average. These counts move charge from anions to cations, so they compare only between sites with like neighbours, and to about 0.03 electron. In our tests such counts followed large changes of a gradient, but not always those of about 10%.", "At Sr1 and Sr2, a coarser mesh of k-points may change the gradient by up to a quarter, or by 0.04 × 10²¹ V/m² where it is small.", "Where the asymmetry is near 1, Vzz's sign and axis say little."]}, "run_times": {"this_property": ["r²SCAN single point with electric field gradients, 2 runs (9 atoms): 19 s (960 k-points) and 38 s (1,920 k-points) on 16 vCPUs (AMD EPYC).", "r²SCAN single point (9 atoms, 450 k-points): 18 s on 16 vCPUs (AMD EPYC).", "Together these used 20 vCPU-minutes."]}}